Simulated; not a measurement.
{"formula": "Rb3K2TlCl6", "space_group": "C2/m", "property": "effective masses", "method": {"name": "r²SCAN+rVV10 without spin–orbit coupling or phonons, as the bare bands' conductivity masses, averaged over each edge's carriers at 300 K", "program": "The DFT code and BoltzTraP2 26.3.1"}, "notes": ["A carrier's mass is the harmonic mean over directions.", "The distance to the next band is the least at one k-point, among the states within 0.1 eV of the edge.", "Spin–orbit coupling on its heavy atoms can change the masses markedly.", "Values are capped at 50 mₑ. A heavier mass is only rough, and the interpolation's noise can make it far too light.", "Coordinates of k are in the reciprocal axes of the conventional cell.", "The remaining notes are on the crystal's structure and ground state.", "Without spin–orbit coupling, the gap in r²SCAN+rVV10 of a halide of Tl or Pb is typically about 10% too narrow.", "With spin–orbit coupling a gap in r²SCAN+rVV10 is usually too narrow, so it needn't be nearer the real one than the gap without."], "caution": "Some of these results are doubtful; see the notes after them.", "values": {"electron_mass_mₑ": 0.85, "electron_masses_by_direction_mₑ": {"along b": 0.48, "along c": 0.72, "normal to the bc plane": 16}, "electron_density_of_states_mass_mₑ": 1.4, "effective_density_of_conduction_states_at_300_K_per_cm3": 4e+19, "conduction_bottom_at": "zone-boundary point k = (1, 0, −0.5)", "distance_to_the_next_conduction_band_eV": 0.45, "hole_mass_mₑ": 6.1, "hole_masses_by_direction_mₑ": {"along c": 4.1, "along b": 4.2, "normal to the bc plane": "over 50"}, "hole_density_of_states_mass_mₑ": 9.9, "effective_density_of_valence_states_at_300_K_per_cm3": 7.8e+20, "valence_top_at": "zone-boundary point k = (0.5, 0.5, −0.5)", "distance_to_the_next_valence_band_eV": 0.86}, "structure": {"cell": {"a": 19.737, "b": 4.531, "c": 9.079, "beta": 103.04}, "sites": [["Rb", "2a", 0, 0, 0], ["Rb", "4i", 0.3352, 0, 0.6655], ["K", "4i", 0.3324, 0, 0.1649], ["Tl", "2c", 0, 0, 0.5], ["Cl", "4i", 0.1664, 0, 0.594], ["Cl", "4i", 0.1693, 0, 0.0773], ["Cl", "4i", 0.4955, 0, 0.2505]], "relaxed_in": "r²SCAN+rVV10", "starting_structure": "a calculated one from the Alexandria database"}, "ground_state": {"method": "r²SCAN+rVV10", "program": "dft", "energy_above_hull_meV_per_atom": 11, "magnetic_order": "none"}, "notes_on_the_results": {"notes": ["Holes, whose edge lies at the zone-boundary point k = (0.5, 0.5, −0.5): 4.12 mₑ along c, 4.16 along b and 80 normal to the bc plane, with a harmonic mean of 6.05. Their density-of-states mass, with all bands and valleys, is 9.89 mₑ. At the edge's own wavevector, the next band lies 1.09 eV lower. Among the states within 0.1 eV of the edge, that vertical distance falls to about 0.86 eV."], "on_the_method": {"known_error": "We have no test on bands as narrow as its holes', whose masses depend strongly on the functional, and whose real carriers often hop as small polarons."}}, "run_times": {"this_property": ["r²SCAN+rVV10 single point with band energies, 5 runs (12 atoms, 24 k-points): from 14 s (bands at 50 k-points) to 34 s (bands at 288 k-points) on 16 vCPUs (Intel Xeon), summing to 1.8 min.", "r²SCAN+rVV10 single point with band energies (12 atoms, 24 k-points, bands at 1 k-point): 13 s on 4 vCPUs (Intel Xeon).", "BoltzTraP2, band interpolation and Boltzmann transport (12 atoms, 3 bands, 528 irreducible k-points): 5 s on 4 vCPUs (AMD EPYC).", "Together these used 30 vCPU-minutes."]}}